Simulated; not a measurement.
{"formula": "La2Ni6ZnGe", "space_group": "C2/m", "property": "optical response and colour of a metal", "method": {"name": "r²SCAN", "program": "dft", "known_error": "In our tests on 21 metals, its reflectance near 633 nm missed the measured one by 4 percentage points in the median, but by 19 to 28 in copper, TiN and AuAl₂, and in an earlier test by 38 in VN."}, "notes": ["The spectrum is that of independent particles, without local fields or spin–orbit coupling. The free electrons' damping isn't calculated, but taken as 0.1 eV. The transitions between bands are smeared by 0.1 eV, and their lifetimes, which would smooth peaks and dips, are left out.", "A reflectance is a flat surface's at normal incidence, and the colour is that of its mirror reflection in daylight. They and ε are means over polarisations. The film is free-standing and has that mean ε, and the sunlight is AM1.5G. The sphere is far smaller than the wavelength, and a value for a range is a mean over photon energy.", "r²SCAN misplaces the f levels of La, so the transitions from or to them are unreliable.", "The lowest plasmon is taken as the first energy at which ε₁ rises through zero with an ε₂ under 2, or under 5 if that zero is sharp. The strongest peak of energy loss can lie far higher. Over 8 eV ε₁ often grazes zero, so the plasmon can be many eV wide, and another zero could have counted. Its energy hasn't been tested against measurement."], "structure": {"cell": {"a": 11.525, "b": 4.948, "c": 8.064, "beta": 133.44}, "sites": [["La", "4i", 0.2545, 0, 0.8036], ["Ni", "4i", 0.2482, 0, 0.4139], ["Ni", "8j", 0.0216, 0.2447, 0.2786], ["Zn", "2a", 0, 0, 0], ["Ge", "2d", 0, 0.5, 0.5]], "relaxed_in": "r²SCAN", "starting_structure": "a calculated one from the Alexandria database"}, "values": {"unscreened_plasma_energy_of_free_electrons_eV": 2.47, "least_unscreened_plasma_energy_over_polarisations_eV": 2.06, "polarisation_of_plasmon_and_onset": "in the direction in which the crystal conducts best", "lowest_plasmon_eV": 12.74, "interband_onset_eV": null, "reflectance_percent": {"450 nm": 52, "550 nm": 60, "633 nm": 63, "650 nm": 64}, "permittivity_at_633_nm": {"ε1": -8.4, "ε2": 20}, "interband_ε2": {"0.5 eV": 71, "0.75 eV": 53, "1 eV": 45, "1.25 eV": 41, "1.5 eV": 33, "2 eV": 20, "3 eV": 10, "5 eV": 6.9}, "plasmonic_quality_−ε1/ε2_at_633_nm": 0.41, "colour_CIELAB": {"L*": 82, "a*": 0, "b*": 6, "C*": 6}, "sunlight_absorbed_by_an_opaque_piece_percent": 38, "daylight_through_a_10_nm_film_percent": 25, "width_of_hyperbolic_range_eV": 0.0, "absorption_of_a_small_sphere_in_water_um2_per_um3": {"400 to 700 nm": 19, "700 to 1350 nm": 4.0}, "mean_interband_ε2_from_800_to_2500_nm": 47}, "ground_state": {"method": "r²SCAN", "program": "dft", "energy_above_hull_meV_per_atom": 74, "magnetic_order": "none"}, "notes_on_the_results": {"notes": ["The free electrons' plasma energy is 2.47 eV (2.8 at 21° from a, 2.5 along b and 2.1 at 65° from c). The plasmon is given for light polarised in the direction in which the crystal conducts best. That polarisation's ε₁ first rises through zero at 1.30 eV, but with an ε₂ of 37 that is too damped to count as a plasmon. The lowest zero that is sharp, or has little loss, is the plasmon at 12.74 eV.", "For light polarised in the direction in which the crystal conducts best, the ε₂ of the transitions between bands is already over 1 at 0.3 eV, the lowest energy that is looked at, so no onset is given. A clear window, in which it stays under 1 just above the plasmon, is looked for only where the plasmon lies under 5 eV.", "At 633 nm, depending on the polarisation, the reflectance runs from 61 to 66%, a contrast of 6 points by the unrounded values.", "The absorption of a small sphere of it in water has no strong, clear peak between 0.5 and 5 eV, but rises to 73 μm² per μm³ by 5 eV. The sphere's plasmon needs ε₁ near −3.5 and a small ε₂.", "From 0.3 eV, the lowest energy that is looked at, to 1.56 eV, ε₁ is negative for one polarisation and positive for another, and that is the widest of several such stretches. But to count as hyperbolic it has to be larger in size than ε₂ in both, and no such range is 0.05 eV wide. Within that stretch it comes nearest at 0.44 eV, where ε is −32 + 105i at 7° from a and 28 + 66i nearly perpendicular to the ab plane."]}, "run_times": {"this_property": ["r²SCAN single point with independent-particle optics (10 atoms, 360 k-points, 183 bands, k·p interpolation between the k-points): 5.8 min on 4 vCPUs (Intel Xeon)."]}}